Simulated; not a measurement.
{"formula": "C3H7N3O4S", "space_group": "P2_1/c", "property": "effective masses", "method": {"name": "r²SCAN+rVV10 without spin–orbit coupling or phonons, as the bare bands' conductivity masses, averaged over each edge's carriers at 300 K", "program": "The DFT code and BoltzTraP2 26.3.1"}, "notes": ["A carrier's mass is the harmonic mean over directions.", "The distance to the next band is the least at one k-point, among the states within 0.1 eV of the edge.", "Values are capped at 50 mₑ. A heavier mass is only rough, and the interpolation's noise can make it far too light.", "Coordinates of k are in the reciprocal axes of the conventional cell.", "The remaining notes are on the crystal's structure and ground state.", "In a crystal of molecules, the gap in r²SCAN+rVV10 was typically 35 to 45% narrower than by G₀W₀ in our tests."], "values": {"electron_mass_mₑ": 3.9, "electron_masses_by_direction_mₑ": {"at 8° from a": 2.4, "at 8° from the normal to the ab plane": 5.2, "along b": 7.1}, "electron_density_of_states_mass_mₑ": 3.7, "effective_density_of_conduction_states_at_300_K_per_cm3": 1.8e+20, "conduction_bottom_at": "zone-boundary point k = (0.5, 0, 0)", "distance_to_the_next_conduction_band_eV": 0.0, "hole_mass_mₑ": 8.8, "hole_masses_by_direction_mₑ": {"at 8° from a": 4.7, "at 8° from the normal to the ab plane": 7.9, "along b": "over 50"}, "hole_density_of_states_mass_mₑ": 9.5, "effective_density_of_valence_states_at_300_K_per_cm3": 7.4e+20, "valence_top_at": "zone-boundary point k = (0.5, 0, 0)", "distance_to_the_next_valence_band_eV": 0.0}, "structure": {"cell": {"a": 5.437, "b": 12.007, "c": 10.5, "beta": 108.24}, "sites": [["C", "4e", 0.028, 0.0146, 0.308], ["C", "4e", 0.028, 0.6077, 0.641], ["C", "4e", 0.2696, 0.0339, 0.2638], ["H", "4e", 0.1015, 0.736, 0.5286], ["H", "4e", 0.0799, 0.5018, 0.915], ["H", "4e", 0.1088, 0.5837, 0.2193], ["H", "4e", 0.2192, 0.1354, 0.7469], ["H", "4e", 0.2935, 0.1203, 0.2398], ["H", "4e", 0.3318, 0.5448, 0.586], ["H", "4e", 0.4457, 0.0053, 0.34], ["O", "4e", 0.2309, 0.2388, 0.4294], ["O", "4e", 0.331, 0.6786, 0.9912], ["O", "4e", 0.427, 0.6301, 0.4418], ["O", "4e", 0.4482, 0.2151, 0.6747], ["N", "4e", 0.0417, 0.1904, 0.9503], ["N", "4e", 0.0873, 0.0851, 0.7683], ["N", "4e", 0.2149, 0.5361, 0.6439], ["S", "4e", 0.4938, 0.7472, 0.4435]], "relaxed_in": "r²SCAN+rVV10", "starting_structure": "a measured one from the Crystallography Open Database"}, "ground_state": {"method": "r²SCAN+rVV10", "program": "dft", "energy_above_hull_meV_per_atom": 248, "magnetic_order": "none"}, "notes_on_the_results": {"notes": ["Holes, whose edge lies at the zone-boundary point k = (0.5, 0, 0): 4.69 mₑ at 8° from a, 7.91 at 8° from the normal to the ab plane and 370 along b, with a harmonic mean of 8.76. Their density-of-states mass, with all bands and valleys, is 9.52 mₑ. At the edge's own wavevector, the next band lies 0.01 eV lower. Among the states within 0.1 eV of the edge, that vertical distance falls to zero."], "on_the_method": {"known_error": "We have no test on crystals of molecules or on bands as narrow as its electrons' and holes', whose masses depend strongly on the functional, and whose real carriers often hop as small polarons."}}, "run_times": {"this_property": ["r²SCAN+rVV10 single point with band energies, 6 runs (72 atoms, 20 k-points): from 8 s (bands at 1 k-point) to 51 s (bands at 320 k-points) on 16 vCPUs, summing to 3.4 min.", "BoltzTraP2, band interpolation and Boltzmann transport (72 atoms, 10 bands, 196 irreducible k-points): 3 s on 4 vCPUs (AMD EPYC).", "Together these used 55 vCPU-minutes."]}}